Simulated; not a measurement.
{"formula": "Bi(SeO3)Cl", "space_group": "P2_12_12_1", "property": "spin–orbit splittings at the band edges", "method": {"name": "r²SCAN with spin–orbit coupling", "program": "dft", "known_error": "In our tests on 11 semiconductors with no atom heavier than tellurium, r²SCAN's split-off energies were typically 5% under the measured ones (in Carrier and Wei, arXiv:cond-mat/0403409), while its gaps are usually too narrow, and its spin splittings have had only one test against measurement (Sakano et al., arXiv:1205.3005)."}, "notes": ["The bands, and so the gap, were made self-consistent with spin–orbit coupling, with no atom moved.", "Coordinates of k are in the reciprocal axes of the conventional cell.", "The remaining notes are on the crystal's structure and ground state.", "With spin–orbit coupling a gap in r²SCAN is usually too narrow, so it needn't be nearer the real one than the gap without."], "values": {"r²SCAN_gap_without_the_coupling_eV": 3.97, "r²SCAN_gap_with_the_coupling_eV": 3.36, "valence_top_at": "Γ", "conduction_bottom_at": "near k = (0.29, 0, 0)", "valence_spin_splitting_meV": 0, "valence_spin_splitting_coefficient_α_eV_Å": "under 0.05", "conduction_spin_splitting_meV": 120}, "structure": {"cell": {"a": 6.537, "b": 7.998, "c": 8.651}, "sites": [["Bi", "4a", 0.0347, 0.1947, 0.3274], ["Se", "4a", 0.1546, 0.0935, 0.9494], ["Cl", "4a", 0.2477, 0.5175, 0.8553], ["O", "4a", 0.1174, 0.8887, 0.3531], ["O", "4a", 0.1693, 0.8789, 0.9653], ["O", "4a", 0.2346, 0.1549, 0.1286]], "relaxed_in": "r²SCAN", "starting_structure": "a calculated one from the Materials Project"}, "ground_state": {"method": "r²SCAN", "program": "dft", "energy_above_hull_meV_per_atom": 0, "magnetic_order": "none"}, "notes_on_the_results": {"notes": ["Without the coupling, neither edge is a threefold level that lies clear of the other bands, so no split-off energy is given.", "Spins at the valence edge: the band's two branches lie within 1 meV of each other. Near Γ they have no splitting that is linear in k, or one with a coefficient under 0.05 eV Å. The fit gives about 0.042, which is too small to be resolved here.", "Spins at the conduction edge: the band's two branches lie 125 meV apart, with their spins along [1 0 0]. The edge is a valley away from the k-points at which time reversal makes them meet, so it has no linear coefficient. Of such points the band comes nearest to the edge at Γ, 48 meV higher, near which its branches part by 2αk, with α of 0.38 eV Å along [0 0 1], 0.17 along [0 1 0], and 0.07 at right angles to both.", "The remaining notes are on the crystal's structure and ground state.", "Without spin–orbit coupling, a wide gap in r²SCAN of an oxide of Bi is typically within about 10% of the measured edge of absorption."]}, "run_times": {"this_property": ["r²SCAN+SOC single point with band energies (24 atoms, 24 k-points, with a search for the band edges over many further k-points): 2.5 min on 16 vCPUs (AMD EPYC)."]}}